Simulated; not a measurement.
{"formula": "WCrAl2", "space_group": "F-43m", "property": "relaxed structure and formation energy", "method": {"name": "r²SCAN", "program": "our DFT code", "known_error": "On alloys and other crystals with few anions or none in our tests, it missed measured formation enthalpies by 0.05 eV per atom and volumes by 1.5% on average. Its competing phases and elements may have used any of our builds. Put on one zero, their energies agreed within 0.13 meV per atom in nine of ten, but about one magnetic run in fifty ended in another state."}, "notes": ["A learned potential took the relaxation's first steps, and DFT finished it. No distortion of lower symmetry was looked for, except any that an order of spins or orbitals brings, so the crystal may be unstable against one.", "The values with spin–orbit coupling rest on a further run, with no atom moved. All the others leave it out. In our tests on six compounds, our DFT code and VASP differed by 0.01 eV per atom on average in the coupling's effect on the formation energy.", "The hull is built from a list of measured and predicted phases of these elements, in the same method. Most of those were relaxed by a learned potential and then loosely by DFT, which in a few left the potential's cell as it was.", "In our tests the cohesive energies of 22 transition metals missed by 0.4 eV per atom on average, and a compound carries its elements' errors in proportion.", "A label such as Al1 counts that element's sites, in the structure's order.", "The formation energy is relative to bcc W, antiferromagnetic bcc Cr and fcc Al.", "Our list of phases has no other structure of this formula, so none was compared.", "r²SCAN puts the magnetic metals Cr, Fe and Co too low in energy beside many of their compounds, so one that has been made can seem unstable, most of all where that element is among its competing phases. In our tests, the formation energies of CoSb, Co₂P, Zr₂Co, HfCo₂, FeGe, FeSi and Cr₃Si lay about 0.1 to 0.2 eV per atom above measured ones, but those of Pt's alloys with Cr or Fe (CrPt₃, FePt, FePt₃ and Fe₃Pt) lay about as far below."], "caution": "Some of these results are doubtful; see the notes after them.", "structure": {"cell": {"a": 6.034}, "sites": [["W", "4a", 0, 0, 0], ["Cr", "4c", 0.25, 0.25, 0.25], ["Al", "4b", 0.5, 0.5, 0.5], ["Al", "4d", 0.75, 0.75, 0.75]], "relaxed_in": "r²SCAN", "before_relaxation": {"source": "a calculated one from the Open Quantum Materials Database", "space_group": "F-43m", "cell": {"a": 6.068}, "sites": [["W", "4a", 0, 0, 0], ["Cr", "4c", 0.25, 0.25, 0.25], ["Al", "4b", 0.5, 0.5, 0.5], ["Al", "4d", 0.75, 0.75, 0.75]]}}, "values": {"formation_energy_eV_per_atom": -0.017, "energy_above_hull_meV_per_atom": 171, "cohesive_energy_eV_per_atom": 4.68, "band_gap_eV": 0.0, "states_at_fermi_level_per_eV_per_atom": 0.08, "unenhanced_sommerfeld_coefficient_mJ_per_K2_per_mol_of_atoms": 0.19, "density_g_per_cm3": 8.76, "volume_Å3_per_atom": 13.73, "magnetic_order": "none", "formation_energy_with_spin_orbit_eV_per_atom": -0.005, "band_gap_with_spin_orbit_eV": 0.0, "states_at_fermi_level_with_spin_orbit_per_eV_per_atom": 0.09, "dimensions_of_bonding": 3, "is_polar": false, "nearest_neighbours_Å": {"Cr–Al": 2.61, "W–Al": 2.61}, "neighbours": {"W": "10 Al (4 at 2.61 and 6 at 3.02 Å) and 4 Cr at 2.61 Å", "Cr": "10 Al (4 at 2.61 and 6 at 3.02 Å) and 4 W at 2.61 Å", "Al1": "4 Cr at 2.61 Å, 4 Al at 2.61 Å and 6 W at 3.02 Å", "Al2": "4 W at 2.61 Å, 4 Al at 2.61 Å and 6 Cr at 3.02 Å"}, "lowest_mixture_of_other_formulas": [{"formula": "CrAl", "space_group": "Pm-3m", "share_of_atoms": 0.5, "formation_energy_eV_per_atom": -0.232, "structure_is_by_analogy": true}, {"formula": "W3Al8", "space_group": "C2/m", "share_of_atoms": 0.262, "formation_energy_eV_per_atom": -0.2, "structure_is_by_analogy": true}, {"formula": "W3Al", "space_group": "Pm-3n", "share_of_atoms": 0.238, "formation_energy_eV_per_atom": -0.082, "structure_is_by_analogy": true}], "energy_above_that_mixture_meV_per_atom": 171}, "notes_on_the_results": {"notes": ["The states at the Fermi level are averaged over about 0.1 eV. Its bands overlap so little that this average may be what gives it most of them, so they and the Sommerfeld coefficient are only rough.", "This is the lowest state found from eight collinear starts. With the two compared states relaxed and with the full k-points, this state lies within 0.1 meV per W or Cr atom of the state with weak moments.", "It has no gap, as the valence and conduction bands overlap, by at least 0.19 eV.", "With spin–orbit coupling it has no gap, as the valence and conduction bands overlap by at least 0.19 eV. Without it there is none, as they overlap by at least 0.19 eV. The two overlaps come from different k-points, so a change in them needn't all be the coupling's.", "Its bands, in r²SCAN, touch or overlap only slightly, and that functional can close a real gap."]}, "run_times": {"relaxation_and_ground_state": ["The learned potential PET-OMat, first guess at the structure, which DFT may not use (4 atoms): 9 s on 4 vCPUs (Intel Xeon).", "Our DFT code, r²SCAN single point, 12 runs: from 4 s (4 atoms, 8×8×8 k-mesh, light settings) to 26 s (16 atoms, 128 k-points, spin-polarised, light settings) on 4 vCPUs (Intel Xeon), summing to 1.9 min.", "Our DFT code, r²SCAN relaxation, 3 runs (4 atoms, 9×9×9 k-mesh): from 6 s (4 steps) to 18 s (spin-polarised, 7 steps) on 4 vCPUs (Intel Xeon), summing to 35 s.", "Our DFT code, r²SCAN relaxation, 2 runs (spin-polarised): 7 s (4 atoms, 16×16×16 k-mesh, 4 steps) and 17 s (8 atoms, 338 k-points, 7 steps) on 16 vCPUs.", "Our DFT code, r²SCAN single point, 2 runs (spin-polarised, light settings): 9 s (4 atoms, 8×8×8 k-mesh) and 2.5 min (8 atoms, 256 k-points) on 4 vCPUs (Intel Xeon).", "Our DFT code, r²SCAN relaxation (8 atoms, 338 k-points, spin-polarised, 8 steps): 73 s on 16 vCPUs (AMD EPYC).", "Our DFT code, r²SCAN single point with band energies, 3 runs (4 atoms, 432 k-points): from 5 s (bands at 6 k-points) to 10 s (bands at 415 k-points) on 4 vCPUs (Intel Xeon), summing to 21 s.", "Our DFT code, r²SCAN single point with density of states (4 atoms, 14×14×14 k-mesh): 10 s on 4 vCPUs (Intel Xeon).", "Our DFT code, r²SCAN+SOC single point with density of states (4 atoms, 14×14×14 k-mesh): 10 s on 16 vCPUs (Intel Xeon).", "Our DFT code, r²SCAN+SOC single point with band energies (4 atoms, 14×14×14 k-mesh, bands at 7 k-points): 23 s on 4 vCPUs (Intel Xeon).", "Together these used 53 vCPU-minutes."]}}